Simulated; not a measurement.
{"formula": "TlCo2Se2", "space_group": "I4/mmm", "property": "refractive index and optical absorption", "method": {"name": "r²SCAN by independent particles, moved to HSE06's gap, without excitons, local fields, phonons or spin–orbit coupling", "program": "dft", "known_error": "In our test on PbTe, whose gap spin–orbit coupling nearly closes, this method falsely made it a solar cell of 28% efficiency."}, "notes": ["Spin–orbit coupling, which is left out, may change the gap and this spectrum.", "HSE06 can open a false gap in a magnetic chalcogenide, pnictide or intermetallic compound of V, Cr, Fe, Co or Ni that is really a metal, or make a real gap far too wide: in one of our tests three times the measured one.", "The onsets share the error of HSE06's gap. In our tests on 44 magnetic insulators of 3d metals, HSE06 missed the measured gap, mostly an edge of absorption, by 0.7 eV on average, and was usually too wide.", "The remaining notes are on the crystal's structure and ground state.", "r²SCAN's large moments can open a gap in a chalcogenide or pnictide of Fe, Co or Ni that is really a metal, as FeSe is, though a real gap may also be over twice as wide.", "r²SCAN can choose the wrong magnetic order, or give one to a crystal that really has none.", "r²SCAN puts the magnetic metals Cr, Fe and Co too low in energy beside many of their compounds, so this crystal's energy above the hull may be too high."], "caution": "Some of these results are doubtful; see the notes after them.", "values": {"refractive_index_at_long_wavelengths": 3.73, "electronic_permittivity": 13.9, "refractive_index_at_589_nm": 3.87, "refractive_index_at_589_nm_by_polarisation": {"across c": 4.08, "along c": 3.5}, "birefringence_at_long_wavelengths": 0.288, "birefringence_at_589_nm": 0.6, "abbe_number": null, "onset_of_direct_absorption_at_1_per_μm_eV": 1.1, "onset_above_band_gap_eV": 0.24, "onset_of_direct_absorption_at_10_per_μm_eV": 1.47, "direct_absorption_at_589_nm_per_μm": 47, "efficiency_of_an_ideal_solar_cell_0.5_μm_thick_by_direct_absorption_percent": 24.3}, "structure": {"cell": {"a": 3.776, "c": 14.705}, "sites": [["Tl", "2a", 0, 0, 0], ["Co", "4d", 0, 0.5, 0.25], ["Se", "4e", 0, 0, 0.3539]], "relaxed_in": "r²SCAN", "starting_structure": "a measured one from the Crystallography Open Database"}, "ground_state": {"method": "r²SCAN", "program": "dft", "energy_above_hull_meV_per_atom": 46, "magnetic_order": "antiferromagnetic"}, "notes_on_the_results": {"notes": ["Spin–orbit coupling takes much of r²SCAN's gap, so this spectrum, which lacks it, may be far from the real one.", "Every transition is moved up by 0.78 eV, which makes the least direct gap 0.95 eV, as in HSE06. The band gap in HSE06 is 0.86 eV, and without phonons nothing is absorbed between the two.", "The transition across r²SCAN's least direct gap is weak: its Kane energy 2|p|²/m is 0.01 eV, as a mean over polarisations (0.02 across c and 0.00 along c). The first transition at that point whose mean Kane energy is 1 eV or more lies 2.21 eV higher.", "Some polarisation reaches 1 per μm at 0.96 eV, and at 1.11 eV all of them do, a spread of 0.14 eV. By axis, it is first reached at 1.10 eV across c and 1.11 eV along c. In between, the strongest absorption falls back to 1.2 per μm, at 1.10 eV.", "Up to 8 eV, the mean ε₂, smoothed, has peaks of 16 at 2.0 eV and 11 at 3.6 eV.", "Light of 589 nm lies above the direct gap, so the index there is the real part of a complex one, which we haven't tested and which can change fast with the wavelength. The mean index doesn't rise from 656 nm to 486, where it is 4.58 and 2.95, so it has no Abbe number.", "Sunlight (AM1.5G) offers 52.2 mA/cm² above the band gap of 0.86 eV, of which a film 500 nm thick on a mirror, with no reflection at its front, absorbs 46.3 by direct transitions. With only the radiative loss of a perfect absorber with that gap, a film's efficiency would be 24.3%. That is as uncertain as the absorption near the edge.", "The shift exceeds the gap that it corrects, so the strength of the absorption near the edge is uncertain. Where that absorption is strong, the index is uncertain too, even at long wavelengths. In a magnet one shift for all transitions is crude, and those within an ion's own shell, which colour many such crystals, are missing. Its magnetic order, with its orbitals, has less symmetry than the given structure, and so adds to any difference between polarisations. Domains, or warmth, would average that part out. With Tl, spin–orbit coupling could lower the edge by anything from almost nothing to about 1.2 eV, depending on which states form it. If p, d or f levels of Tl form a band edge, spin–orbit coupling mixes them, which can brighten a weak or forbidden transition, though not one that parity forbids, and can shrink the spread between polarisations.", "The order of its spins splits polarisations that the given structure makes alike, so the spread of the onsets is unsure, and the birefringence may owe something to that order.", "The remaining notes are on the crystal's structure and ground state.", "Its volume ends 6% larger and its cell's c ends 9% longer than in the measured structure from which it began, which is beyond the usual error.", "In its magnetic order, a distortion shifts atoms by up to 0.08 Å, which is averaged out in the structure that is given."]}, "run_times": {"this_property": ["HSE06 single point with band energies (20 atoms, 24 k-points, bands at 7 k-points, spin-polarised): 83 s on 32 vCPUs (AMD EPYC).", "PBEsol+U single point, 2 runs (20 atoms, 6 k-points, spin-polarised): 16 s each on 4 vCPUs (AMD EPYC).", "PBEsol+U search for the lowest filling of the orbitals (20 atoms, 6 k-points, spin-polarised, light settings): 5.6 min on 4 vCPUs (AMD EPYC).", "HSE06 single point with band energies, 2 runs (20 atoms, 24 k-points, bands at 7 k-points, spin-polarised): 14 min each on 32 vCPUs (AMD EPYC).", "r²SCAN single point with independent-particle optics, 2 runs (20 atoms, 288 k-points, spin-polarised): 1.8 min (1 k-point for the optics, 65 empty bands) and 49 min (120 empty bands) on 16 vCPUs (AMD EPYC).", "Together these used 29 vCPU-hours."]}}